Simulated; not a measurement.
{"formula": "La2CuAl7", "space_group": "P4mm", "property": "electric field gradients and quadrupole couplings", "method": {"name": "r²SCAN", "program": "dft", "known_error": "In our tests on 74 crystals, 83 quadrupole couplings of various elements lay typically 10% from the measured ones, and within 25% four times in five, though small ones can be far off."}, "notes": ["The gradients are for atoms at rest. Vzz is the tensor's principal value of largest size. A coupling is the size of eQVzz/h, for the isotope's tabulated quadrupole moment Q (Stone, IAEA, INDC(NDS)-0833, 2021). A site's number counts its element's sites in the structure's order."], "caution": "Some of these results are doubtful; see the notes after them.", "values": {"sites": {"La1": {"Vzz_1e21_V_per_m2": 4.5, "asymmetry": 0.0, "isotope": "139La", "quadrupole_coupling_size_MHz": 22.4, "highest_NQR_line_MHz": 4.8}, "La2": {"Vzz_1e21_V_per_m2": 6.18, "asymmetry": 0.0, "isotope": "139La", "quadrupole_coupling_size_MHz": 30.8, "highest_NQR_line_MHz": 6.6}, "Cu": {"Vzz_1e21_V_per_m2": 0.39, "asymmetry": 0.0, "Vzz_axis": "along c (towards a neighbouring Al)", "isotope": "63Cu", "quadrupole_coupling_size_MHz": 2.1, "highest_NQR_line_MHz": 1.05}, "Al1": {"Vzz_1e21_V_per_m2": -0.48, "asymmetry": 0.0, "isotope": "27Al", "quadrupole_coupling_size_MHz": 1.7, "highest_NQR_line_MHz": 0.509}, "Al2": {"Vzz_1e21_V_per_m2": -0.05, "asymmetry": 0.0, "isotope": "27Al", "quadrupole_coupling_size_MHz": 0.164, "highest_NQR_line_MHz": 0.049}, "Al3": {"Vzz_1e21_V_per_m2": -0.12, "asymmetry": 0.0, "isotope": "27Al", "quadrupole_coupling_size_MHz": 0.42, "highest_NQR_line_MHz": 0.126}, "Al4": {"Vzz_1e21_V_per_m2": 1.61, "asymmetry": 0.81, "isotope": "27Al", "quadrupole_coupling_size_MHz": 5.7, "highest_NQR_line_MHz": 1.55}, "Al5": {"Vzz_1e21_V_per_m2": -1.94, "asymmetry": 0.08, "isotope": "27Al", "quadrupole_coupling_size_MHz": 6.89, "highest_NQR_line_MHz": 2.07}}}, "structure": {"cell": {"a": 4.31, "c": 10.951}, "sites": [["La", "1a", 0, 0, 0], ["La", "1b", 0.5, 0.5, 0.4979], ["Cu", "1a", 0, 0, 0.3736], ["Al", "1a", 0, 0, 0.5945], ["Al", "1b", 0.5, 0.5, 0.115], ["Al", "1b", 0.5, 0.5, 0.8816], ["Al", "2c", 0.5, 0, 0.2594], ["Al", "2c", 0.5, 0, 0.7417]], "relaxed_in": "r²SCAN", "starting_structure": "a calculated one from the Materials Project"}, "ground_state": {"method": "r²SCAN", "program": "dft", "energy_above_hull_meV_per_atom": 0, "magnetic_order": "none"}, "notes_on_the_results": {"notes": ["By Löwdin's projections, Cu's d orbitals hold 9.69 electrons, and dxy + dx²−y² − (dxz + dyz)/2 − dz² is −0.01, with z along the axis of Vzz. These counts move charge from anions to cations, so they compare only between sites with like neighbours, and to about 0.03 electron. A positive imbalance makes Vzz more positive, but uneven p orbitals, which aren't counted, often outweigh it.", "At La1, La2, Al1, Al2, Al3, Al4 and Al5, a coarser mesh of k-points may change the gradient by up to a quarter, or by 0.04 × 10²¹ V/m² where it is small.", "Where the asymmetry is near 1, Vzz's sign and axis say little."]}, "run_times": {"this_property": ["r²SCAN single point with electric field gradients, 2 runs (10 atoms): 11 s (968 k-points) and 19 s (1,960 k-points) on 16 vCPUs (AMD EPYC).", "r²SCAN single point (10 atoms, 432 k-points): 24 s on 4 vCPUs (AMD EPYC).", "Together these used 9.6 vCPU-minutes."]}}